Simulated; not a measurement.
{"formula": "Ag6Ga3Al2", "space_group": "R-3m", "property": "optical response and colour of a metal", "method": {"name": "r²SCAN", "program": "dft", "known_error": "In our tests on 21 metals, its reflectance near 633 nm missed the measured one by 4 percentage points in the median, but by 19 to 28 in copper, TiN and AuAl₂, and in an earlier test by 38 in VN."}, "notes": ["The spectrum is that of independent particles, without local fields or spin–orbit coupling. The free electrons' damping isn't calculated, but taken as 0.1 eV. The transitions between bands are smeared by 0.1 eV, and their lifetimes, which would smooth peaks and dips, are left out.", "A reflectance is a flat surface's at normal incidence, and the colour is that of its mirror reflection in daylight. They and ε are means over polarisations. The film is free-standing and has that mean ε, and the sunlight is AM1.5G. The sphere is far smaller than the wavelength, and a value for a range is a mean over photon energy.", "r²SCAN puts the filled d bands of Ag too high, so any transitions from them begin too low, in a true metal by some tenths of an eV.", "The lowest plasmon is taken as the first energy at which ε₁ rises through zero with an ε₂ under 2, or under 5 if that zero is sharp. The strongest peak of energy loss can lie far higher. Over 8 eV ε₁ often grazes zero, so the plasmon can be many eV wide, and another zero could have counted. Its energy hasn't been tested against measurement."], "values": {"unscreened_plasma_energy_of_free_electrons_eV": 7.82, "least_unscreened_plasma_energy_over_polarisations_eV": 6.37, "polarisation_of_plasmon_and_onset": "across c", "lowest_plasmon_eV": 9.8, "interband_onset_eV": null, "reflectance_percent": {"450 nm": 79, "550 nm": 80, "633 nm": 78, "650 nm": 78}, "permittivity_at_633_nm": {"ε1": -22, "ε2": 19}, "interband_ε2": {"0.5 eV": 104, "0.75 eV": 50, "1 eV": 33, "1.25 eV": 23, "1.5 eV": 18, "2 eV": 18, "3 eV": 7.6, "5 eV": 4.5}, "plasmonic_quality_−ε1/ε2_at_633_nm": 1.2, "colour_CIELAB": {"L*": 91, "a*": -1, "b*": 1, "C*": 1}, "sunlight_absorbed_by_an_opaque_piece_percent": 18, "daylight_through_a_10_nm_film_percent": 20, "width_of_hyperbolic_range_eV": 0.0, "absorption_of_a_small_sphere_in_water_um2_per_um3": {"400 to 700 nm": 8.6, "700 to 1350 nm": 2.6}, "mean_interband_ε2_from_800_to_2500_nm": 38}, "structure": {"cell": {"a": 2.938, "c": 74.219}, "sites": [["Ag", "6c", 0, 0, 0.0915], ["Ag", "6c", 0, 0, 0.1828], ["Ag", "6c", 0, 0, 0.3638], ["Ga", "3a", 0, 0, 0], ["Ga", "6c", 0, 0, 0.2725], ["Al", "6c", 0, 0, 0.4545]], "relaxed_in": "r²SCAN", "starting_structure": "a calculated one from the Alexandria database"}, "ground_state": {"method": "r²SCAN", "program": "dft", "energy_above_hull_meV_per_atom": 65, "magnetic_order": "none"}, "notes_on_the_results": {"notes": ["The free electrons' plasma energy is 7.82 eV (8.5 across c and 6.4 along c). The plasmon is given for light polarised across c, where the crystal conducts best. With the transitions between bands, the lowest plasmon lies at 9.80 eV, where that polarisation's ε₁ rises through zero and ε₂, with the free electrons' part, is 1.5.", "Up to 8 eV, the mean ε₂ of the transitions between bands has a local peak of 4.5 at 5.0 eV. For light polarised across c, the ε₂ of the transitions between bands is already over 1 at 0.3 eV, the lowest energy that is looked at, so no onset is given. A clear window, in which it stays under 1 just above the plasmon, is looked for only where the plasmon lies under 5 eV.", "At 633 nm, by axis, ε is −29 + 15i across c and −6.1 + 27i along c. Depending on the polarisation, it reflects 86% across c and 63% along c, a contrast of 23 points.", "Between 0.5 and 5 eV, a small sphere of it in water absorbs with its most prominent peak at 4.60 eV, where its cross-section for each volume is 151 μm² per μm³ and ε is −3.4 + 2.8i for the polarisation that absorbs most. The sphere's plasmon needs ε₁ near −3.5 and a small ε₂."]}, "run_times": {"this_property": ["r²SCAN single point with independent-particle optics (11 atoms, 484 k-points, 138 bands, k·p interpolation between the k-points): 3.6 min on 4 vCPUs (Intel Xeon)."]}}